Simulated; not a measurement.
{"formula": "BaGe2F6", "space_group": "C2/c", "property": "electronic permittivity and Born charges", "method": {"name": "HSE06 perturbation theory, with the ions held, on the structure from r²SCAN", "program": "dft", "known_error": "In our tests of HSE06 on 19 crystals without moments, the electronic permittivity was typically 2% from the measured one, and at worst 35% too low."}, "notes": ["The indices and the reflectance, at normal incidence, hold well below the gap and above the vibrations, and the polarisability is by Clausius and Mossotti's relation. A single permittivity is a mean over directions, and the single index and the reflectance follow from the mean electronic permittivity. The principal indices are listed lowest first, and the birefringence is their spread.", "Tensors have x along a and y in the plane of a and b, and a Born tensor is that of the atom at its site's listed position, with a row for each direction of the field. An element's sites are numbered in the structure's order.", "The structure's stability wasn't tested in HSE06.", "The remaining notes are on the crystal's structure and ground state.", "The gap of a halide in r²SCAN is typically 25 to 35% too narrow, by our tests."], "values": {"electronic_permittivity": 2.46, "refractive_index": 1.57, "principal_refractive_indices": [1.551, 1.569, 1.584], "birefringence": 0.033, "reflectance_below_the_gap": 0.049, "electronic_polarisability_Å3_per_formula_unit": 12.5, "electronic_permittivity_tensor": [[2.5, 0, 0.02], [0, 2.41, 0], [0.02, 0, 2.47]], "born_charges_e": [{"site": "Ba", "mean": 2.77, "tensor": [[2.84, 0, 0.1], [0, 2.72, 0], [0.1, 0, 2.74]]}, {"site": "Ge", "mean": 2.27, "tensor": [[2.39, 0, -0.04], [-0.01, 2.16, -0.08], [-0.05, -0.04, 2.25]]}, {"site": "F1", "mean": -1.19, "tensor": [[-0.77, -0.39, -0.11], [-0.11, -1.94, -0.33], [-0.02, -0.37, -0.87]]}, {"site": "F2", "mean": -1.24, "tensor": [[-1.52, -0.35, -0.47], [-0.21, -0.88, -0.36], [-0.62, -0.51, -1.32]]}, {"site": "F3", "mean": -1.22, "tensor": [[-1.53, -0.03, 0.57], [0.19, -0.7, -0.2], [0.64, -0.07, -1.43]]}]}, "structure": {"cell": {"a": 11.579, "b": 8.097, "c": 8.505, "beta": 126.75}, "sites": [["Ba", "4e", 0, 0.1492, 0.25], ["Ge", "8f", 0.1665, 0.3982, 0.7481], ["F", "8f", 0.1075, 0.3884, 0.1582], ["F", "8f", 0.141, 0.031, 0.0837], ["F", "8f", 0.1976, 0.3661, 0.5592]], "relaxed_in": "r²SCAN", "starting_structure": "a calculated one from the Alexandria database"}, "ground_state": {"method": "r²SCAN", "program": "dft", "energy_above_hull_meV_per_atom": 60, "magnetic_order": "none"}, "run_times": {"this_property": ["HSE06 single point (18 atoms, 2×2×2 k-mesh): 6 s on 16 vCPUs (AMD EPYC).", "HSE06 DFPT permittivity and Born charges with their ground state (18 atoms, 2×2×2 k-mesh, further k-points of its own for the field's response): 61 s on 16 vCPUs (Intel Xeon).", "Together these used 18 vCPU-minutes."]}}